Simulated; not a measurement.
{"formula": "Ba4Se2IBr", "space_group": "P2/m", "property": "Bader charges", "method": {"name": "r²SCAN+rVV10, with Bader's analysis of the density", "program": "our DFT code", "known_error": "In our tests on over 100 crystals, our DFT code's and VASP's mean charges of an element differed by 0.01 e in the median, and by about 0.3 e at most, in perchlorates, where our DFT code's match a calculation with all the electrons."}, "notes": ["A Bader charge is not an oxidation state: in a salt it's usually smaller, and in an alloy it also counts how the atoms share the space.", "Our own script averages the atoms' charges, and gives any maximum of the density on a bond between two like atoms of a non-metal or metalloid to those atoms.", "Electrons between the atoms, as in an electride, count as an atom's unless the density has a maximum there.", "The values leave out spin–orbit coupling."], "values": {"mean_charges_e": {"Ba": 1.27, "Se": -1.58, "I": -0.97, "Br": -0.94}, "mean_basin_volumes_Å3": {"Ba": 30.2, "Se": 42.1, "I": 50.0, "Br": 41.9}}, "structure": {"cell": {"a": 8.118, "b": 4.69, "c": 8.251, "beta": 109.15}, "sites": [["Ba", "2m", 0.2635, 0, 0.7769], ["Ba", "2n", 0.2465, 0.5, 0.2259], ["Se", "1a", 0, 0, 0], ["Se", "1e", 0.5, 0.5, 0], ["I", "1f", 0, 0.5, 0.5], ["Br", "1g", 0.5, 0, 0.5]], "relaxed_in": "r²SCAN+rVV10", "starting_structure": "a calculated one from the Alexandria database"}, "ground_state": {"method": "r²SCAN+rVV10", "program": "our DFT code", "energy_above_hull_meV_per_atom": 15, "magnetic_order": "none"}, "run_times": {"this_property": ["Our DFT code, r²SCAN+rVV10 single point with Bader charges (8 atoms, 324 k-points): 30 s on 16 vCPUs (Intel Xeon)."]}}